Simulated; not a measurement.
{"series": "A free film of a compound in the phase polar orthorhombic (Pca2₁) with (101) faces, 8 layers of cations thick, at +1.5% biaxial strain, bare", "what_changes": "the compound", "about": "These values are gathered from the members' own records, and the series may have further members that aren't given here. A pair of members is compared in the methods that have both. The methods disagree on it if two put it in opposite orders, each by more than any stated margin, and it's otherwise too close to tell if one is within that margin. Signs are counted likewise. A percentage is null where the mean size is within the margin. Agreement between methods doesn't show that they're right.", "quantities": [{"quantity": "the film's energy over the compound's usual crystal, in meV per cation", "methods_and_checks": ["Single points, in VASP unless another code is named, on r²SCAN+rVV10 structures that the learned potential PET-MAD searched, at 0 K with static nuclei. One-shot HSE06 is HSE06's energy and levels on r²SCAN+rVV10's orbitals, without self-consistency. r²SCAN+rVV10's bare surface energies, as means over Wulff shapes, against 17 measured on oxides, nearly all by calorimetry on powders: 28% off on average (our mark is 25%), and 7 are too large in size; the changes between them are 79% off (mark 50%), and 37 of 49 go the right way. This missed our marks. The measurements disagree too: monoclinic ZrO2 has 3.45 J/m² by its heat of solution (Radha et al., 2009), and 1.93 by that of adsorbing water (Drazin and Castro, 2015). r²SCAN+rVV10's shifts of the outer atoms, against 18 from diffraction on TiO2, Al2O3, MgO and ZnO: 64% off on average (our mark is 40%), and 12 are too large in size; 16 of 18 have the right sign. This missed our marks. A search with twice the effort, from another seed, found a lower form, by over 0.02 J/m², in 0 of 40 bare films that keep their phase. The largest gain was 0.00 J/m², or 0% of their mean surface energy. The records give the forms so found, but a film with no such start may have missed as much."], "members": [{"member": "HfO2", "note": "A film that we count as having left this phase is 0.25 J/m² lower in r²SCAN+rVV10. Its faces have over 11 μC/cm² of uncancelled charge. Any faces with which it leaves its phase are passed over, so its faces needn't be those that it has at other thicknesses. It may be partway to the tetragonal (P4₂/nmc) phase, whose crystal, turned and evenly strained, fits its middle better than its own does: the atoms are a root-mean-square 0.31 Å off, against 0.34.", "r²SCAN+rVV10": 723.5, "r²SCAN": 659.0, "PBEsol": 621.1, "LDA": 686.5, "one-shot HSE06": 622.0, "HSE06": 620.4}, {"member": "ZrO2", "note": "A film that we count as having left this phase is 0.24 J/m² lower in r²SCAN+rVV10. Its faces have over 11 μC/cm² of uncancelled charge. Any faces with which it leaves its phase are passed over, so its faces needn't be those that it has at other thicknesses.", "r²SCAN+rVV10": 666.4, "r²SCAN": 607.8, "PBEsol": 577.8, "LDA": 643.3, "one-shot HSE06": 588.6, "HSE06": 588.0}, {"member": "Hf0.5Zr0.5O2", "note": "A film that we count as having left this phase is 0.18 J/m² lower in r²SCAN+rVV10. Its faces have over 11 μC/cm² of uncancelled charge. Any faces with which it leaves its phase are passed over, so its faces needn't be those that it has at other thicknesses.", "r²SCAN+rVV10": 676.7, "r²SCAN": 614.4, "PBEsol": 585.0, "LDA": 649.6, "one-shot HSE06": 586.4, "HSE06": 584.7}], "agreement": {"margin": 3.0, "all methods": {"on_each_member's_sign": {"agree": 3, "disagree": 0}, "on_each_pair's_order": {"agree": 2, "disagree": 1}}, "r²SCAN against r²SCAN+rVV10": {"on_each_member's_sign": {"agree": 3, "disagree": 0}, "on_each_pair's_order": {"agree": 3, "disagree": 0}, "mean_difference": -61.8, "mean_absolute_difference_as_percent_of_the_mean_size": 9.0, "mean_absolute_difference_in_changes_between_members_as_percent_of_their_mean_size": 10.3}, "PBEsol against r²SCAN+rVV10": {"on_each_member's_sign": {"agree": 3, "disagree": 0}, "on_each_pair's_order": {"agree": 3, "disagree": 0}, "mean_difference": -94.2, "mean_absolute_difference_as_percent_of_the_mean_size": 13.7, "mean_absolute_difference_in_changes_between_members_as_percent_of_their_mean_size": 24.2}, "LDA against r²SCAN+rVV10": {"on_each_member's_sign": {"agree": 3, "disagree": 0}, "on_each_pair's_order": {"agree": 3, "disagree": 0}, "mean_difference": -29.1, "mean_absolute_difference_as_percent_of_the_mean_size": 4.2, "mean_absolute_difference_in_changes_between_members_as_percent_of_their_mean_size": 24.3}, "one-shot HSE06 against r²SCAN+rVV10": {"on_each_member's_sign": {"agree": 3, "disagree": 0}, "on_each_pair's_order": {"agree": 2, "disagree": 0, "too_close_to_tell": 1}, "mean_difference": -89.9, "mean_absolute_difference_as_percent_of_the_mean_size": 13.0, "mean_absolute_difference_in_changes_between_members_as_percent_of_their_mean_size": 41.5}, "HSE06 against r²SCAN+rVV10": {"on_each_member's_sign": {"agree": 3, "disagree": 0}, "on_each_pair's_order": {"agree": 2, "disagree": 1}, "mean_difference": -91.2, "mean_absolute_difference_as_percent_of_the_mean_size": 13.2, "mean_absolute_difference_in_changes_between_members_as_percent_of_their_mean_size": 43.3}}}, {"quantity": "the film's gap, in eV", "methods_and_checks": ["Single points, in VASP unless another code is named, on r²SCAN+rVV10 structures that the learned potential PET-MAD searched, at 0 K with static nuclei. One-shot HSE06 is HSE06's energy and levels on r²SCAN+rVV10's orbitals, without self-consistency. The crystals' ionisation energies in HSE06, one-shot or self-consistent, against 9 from photoemission on oxides and GaN: 7% off on average (our mark is 10%), and 3 are too large in size; the changes between them are 71% off (mark 50%), and 24 of 27 go the right way. This missed our marks. A search with twice the effort, from another seed, found a lower form, by over 0.02 J/m², in 0 of 40 bare films that keep their phase. The largest gain was 0.00 J/m², or 0% of their mean surface energy. The records give the forms so found, but a film with no such start may have missed as much. One-shot gaps are wider than self-consistent ones by 10% in TiO2, 32% in CeO2, and within 5% of them in our other compounds that had both."], "members": [{"member": "HfO2", "note": "A film that we count as having left this phase is 0.25 J/m² lower in r²SCAN+rVV10. Its faces have over 11 μC/cm² of uncancelled charge. Any faces with which it leaves its phase are passed over, so its faces needn't be those that it has at other thicknesses. It may be partway to the tetragonal (P4₂/nmc) phase, whose crystal, turned and evenly strained, fits its middle better than its own does: the atoms are a root-mean-square 0.31 Å off, against 0.34.", "r²SCAN+rVV10": 3.29, "one-shot HSE06": 4.32, "HSE06": 4.12}, {"member": "ZrO2", "note": "A film that we count as having left this phase is 0.24 J/m² lower in r²SCAN+rVV10. Its faces have over 11 μC/cm² of uncancelled charge. Any faces with which it leaves its phase are passed over, so its faces needn't be those that it has at other thicknesses.", "r²SCAN+rVV10": 2.9, "one-shot HSE06": 4.09, "HSE06": 3.88}, {"member": "Hf0.5Zr0.5O2", "note": "A film that we count as having left this phase is 0.18 J/m² lower in r²SCAN+rVV10. Its faces have over 11 μC/cm² of uncancelled charge. Any faces with which it leaves its phase are passed over, so its faces needn't be those that it has at other thicknesses.", "r²SCAN+rVV10": 3.19, "one-shot HSE06": 4.37, "HSE06": 4.11}], "agreement": {"margin": 0.05, "all methods": {"on_each_member's_sign": {"agree": 3, "disagree": 0}, "on_each_pair's_order": {"agree": 2, "disagree": 0, "too_close_to_tell": 1}}, "one-shot HSE06 against r²SCAN+rVV10": {"on_each_member's_sign": {"agree": 3, "disagree": 0}, "on_each_pair's_order": {"agree": 2, "disagree": 0, "too_close_to_tell": 1}, "mean_difference": 1.13, "mean_absolute_difference_as_percent_of_the_mean_size": 36.2, "mean_absolute_difference_in_changes_between_members_as_percent_of_their_mean_size": 41.0}, "HSE06 against r²SCAN+rVV10": {"on_each_member's_sign": {"agree": 3, "disagree": 0}, "on_each_pair's_order": {"agree": 2, "disagree": 0, "too_close_to_tell": 1}, "mean_difference": 0.91, "mean_absolute_difference_as_percent_of_the_mean_size": 29.1, "mean_absolute_difference_in_changes_between_members_as_percent_of_their_mean_size": 38.5}}}, {"quantity": "the vacuum's level beside the polarisation's negative face, over that beside its positive one, in eV", "methods_and_checks": ["Single points, in VASP unless another code is named, on r²SCAN+rVV10 structures that the learned potential PET-MAD searched, at 0 K with static nuclei. One-shot HSE06 is HSE06's energy and levels on r²SCAN+rVV10's orbitals, without self-consistency. It hasn't been checked against measurements. A search with twice the effort, from another seed, found a lower form, by over 0.02 J/m², in 0 of 40 bare films that keep their phase. The largest gain was 0.00 J/m², or 0% of their mean surface energy. The records give the forms so found, but a film with no such start may have missed as much."], "members": [{"member": "HfO2", "note": "A film that we count as having left this phase is 0.25 J/m² lower in r²SCAN+rVV10. Its faces have over 11 μC/cm² of uncancelled charge. Any faces with which it leaves its phase are passed over, so its faces needn't be those that it has at other thicknesses. It may be partway to the tetragonal (P4₂/nmc) phase, whose crystal, turned and evenly strained, fits its middle better than its own does: the atoms are a root-mean-square 0.31 Å off, against 0.34.", "r²SCAN+rVV10": 1.61, "r²SCAN": 1.62, "PBEsol": 1.48, "LDA": 1.48}, {"member": "ZrO2", "note": "A film that we count as having left this phase is 0.24 J/m² lower in r²SCAN+rVV10. Its faces have over 11 μC/cm² of uncancelled charge. Any faces with which it leaves its phase are passed over, so its faces needn't be those that it has at other thicknesses.", "r²SCAN+rVV10": 1.18, "r²SCAN": 1.18, "PBEsol": 1.06, "LDA": 1.07}, {"member": "Hf0.5Zr0.5O2", "note": "A film that we count as having left this phase is 0.18 J/m² lower in r²SCAN+rVV10. Its faces have over 11 μC/cm² of uncancelled charge. Any faces with which it leaves its phase are passed over, so its faces needn't be those that it has at other thicknesses.", "r²SCAN+rVV10": 1.64, "r²SCAN": 1.65, "PBEsol": 1.51, "LDA": 1.5}], "agreement": {"margin": 0.05, "all methods": {"on_each_member's_sign": {"agree": 3, "disagree": 0}, "on_each_pair's_order": {"agree": 2, "disagree": 0, "too_close_to_tell": 1}}, "r²SCAN against r²SCAN+rVV10": {"on_each_member's_sign": {"agree": 3, "disagree": 0}, "on_each_pair's_order": {"agree": 2, "disagree": 0, "too_close_to_tell": 1}, "mean_difference": 0.00667, "mean_absolute_difference_as_percent_of_the_mean_size": 0.5, "mean_absolute_difference_in_changes_between_members_as_percent_of_their_mean_size": 2.2}, "PBEsol against r²SCAN+rVV10": {"on_each_member's_sign": {"agree": 3, "disagree": 0}, "on_each_pair's_order": {"agree": 2, "disagree": 0, "too_close_to_tell": 1}, "mean_difference": -0.127, "mean_absolute_difference_as_percent_of_the_mean_size": 8.6, "mean_absolute_difference_in_changes_between_members_as_percent_of_their_mean_size": 2.2}, "LDA against r²SCAN+rVV10": {"on_each_member's_sign": {"agree": 3, "disagree": 0}, "on_each_pair's_order": {"agree": 2, "disagree": 0, "too_close_to_tell": 1}, "mean_difference": -0.127, "mean_absolute_difference_as_percent_of_the_mean_size": 8.6, "mean_absolute_difference_in_changes_between_members_as_percent_of_their_mean_size": 6.5}}}, {"quantity": "the polar shift in the film's middle, as a percentage of the crystal's", "methods_and_checks": ["Single points, in VASP unless another code is named, on r²SCAN+rVV10 structures that the learned potential PET-MAD searched, at 0 K with static nuclei. One-shot HSE06 is HSE06's energy and levels on r²SCAN+rVV10's orbitals, without self-consistency. It hasn't been checked against measurements. A search with twice the effort, from another seed, found a lower form, by over 0.02 J/m², in 0 of 40 bare films that keep their phase. The largest gain was 0.00 J/m², or 0% of their mean surface energy. The records give the forms so found, but a film with no such start may have missed as much."], "members": [{"member": "HfO2", "note": "A film that we count as having left this phase is 0.25 J/m² lower in r²SCAN+rVV10. Its faces have over 11 μC/cm² of uncancelled charge. Any faces with which it leaves its phase are passed over, so its faces needn't be those that it has at other thicknesses. It may be partway to the tetragonal (P4₂/nmc) phase, whose crystal, turned and evenly strained, fits its middle better than its own does: the atoms are a root-mean-square 0.31 Å off, against 0.34.", "r²SCAN+rVV10": 31.0}, {"member": "ZrO2", "note": "A film that we count as having left this phase is 0.24 J/m² lower in r²SCAN+rVV10. Its faces have over 11 μC/cm² of uncancelled charge. Any faces with which it leaves its phase are passed over, so its faces needn't be those that it has at other thicknesses.", "r²SCAN+rVV10": 51.0}, {"member": "Hf0.5Zr0.5O2", "note": "A film that we count as having left this phase is 0.18 J/m² lower in r²SCAN+rVV10. Its faces have over 11 μC/cm² of uncancelled charge. Any faces with which it leaves its phase are passed over, so its faces needn't be those that it has at other thicknesses.", "r²SCAN+rVV10": 45.0}]}]}